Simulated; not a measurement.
{"formula": "YRhGa", "space_group": "Pnma", "property": "surface energy and work function", "of": {"face": "(0 0 1)", "termination": "Y, with Rh at 0.61 Å beneath it as cut"}, "method": {"name": "r²SCAN on a slab", "program": "dft", "known_error": "In our r²SCAN tests, work functions were 0.2 eV too low on average and up to 0.7 (37 faces of 16 crystals), and five elements' mean surface energies within 21% of measurement; compounds' are untested."}, "notes": ["The surface stress is rough: in our test on one face of a metal, it went from 0.8 to 1.9 N/m with the mesh and the thickness.", "The cut breaks 20.5 Y–Ga (3.06 to 3.11 Å), 13.6 Y–Rh (2.99 Å), 6.8 Rh–Ga (2.60 Å) and 6.8 Y–Y (3.53 Å) bonds per nm², for the two new faces together.", "The slab is bare and stoichiometric. A learned potential (PET-OMat) chose its cut and starting positions, from which r²SCAN relaxed it. A reconstruction may have been missed, and no other thickness was tried."], "caution": "The crystal's structure or ground state is in some doubt; see the notes after the results.", "values": {"surface_energy_J_per_m2": 1.59, "work_function_eV": 3.03, "tensile_surface_stress_averaged_over_directions_N_per_m": 1.4, "outer_atoms_move_out_from_slab_middle_A": {"Y": -0.13}}, "structure": {"cell": {"a": 6.802, "b": 4.309, "c": 7.71}, "sites": [["Y", "4c", 0.0264, 0.25, 0.1885], ["Rh", "4c", 0.2721, 0.25, 0.8903], ["Ga", "4c", 0.1553, 0.25, 0.5689]], "relaxed_in": "r²SCAN", "starting_structure": "a calculated one from the Materials Project", "slab": {"atoms": 24, "thickness_A": 15.4, "surface_cell": {"a": 4.31, "b": 6.8, "gamma": 90.0}}}, "ground_state": {"method": "r²SCAN", "program": "dft", "energy_above_hull_meV_per_atom": 0, "magnetic_order": "none"}, "notes_on_the_results": {"notes": ["Another cut of this face gives 1.63 J/m².", "The remaining notes are on the crystal's structure and ground state.", "Learned potentials relaxed some other structures of this formula and put them higher, and DFT didn't calculate them, so one may still be lower."]}, "run_times": {"this_property": ["The learned potential PET-OMat, first guess at the structure, which DFT may not use (12 atoms): 7 s on 4 vCPUs (AMD EPYC).", "The learned potential PET-OMat, screening and relaxations of candidate slabs, 3 runs (at most 112 atoms): from 38 s (1 face) to 4.5 min (13 faces) on 16 vCPUs, summing to 5.8 min.", "r²SCAN relaxation in a fixed cell (36 atoms, 36 k-points, cell with vacuum, 6 steps): 5 s on one H100 GPU.", "r²SCAN single point, 2 runs: 70 s (12 atoms, 1,040 k-points) and 7.0 min (36 atoms, 78 k-points, cell with vacuum) on 4 vCPUs (Intel Xeon).", "r²SCAN single point (12 atoms, 1,014 k-points): 17 s on 16 vCPUs (AMD EPYC).", "r²SCAN relaxation in a fixed cell, 3 runs (24 atoms, cell with vacuum): from 35 s (45 k-points, 5 steps) to 77 s (54 k-points, 5 steps) on 16 vCPUs (Intel Xeon), summing to 2.8 min.", "r²SCAN single point, 4 runs: from 14 s (12 atoms, 936 k-points) to 37 s (24 atoms, 104 k-points, cell with vacuum) on 16 vCPUs, summing to 94 s.", "Together these used 3.3 vCPU-hours and 5 s of an H100.", "These runs were for 4 cuts of its faces together."]}}